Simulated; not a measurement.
{"formula": "Tc2O2F3", "space_group": "C2/c", "property": "refractive index and optical absorption", "method": {"name": "r²SCAN by independent particles, moved to HSE06's gap, without excitons, local fields, phonons or spin–orbit coupling", "program": "dft", "known_error": "We have no test on magnets, and in our tests on 54 other crystals with direct gaps over 1.2 eV, it missed the refractive index measured below the gap by 3% on average."}, "notes": ["The onsets share the error of HSE06's gap. In our one test on a magnet of a 4d or 5d metal HSE06's gap was about 2 eV wider than the measured one, and in 44 magnetic insulators of 3d metals it missed by 0.7 eV on average.", "The remaining notes are on the crystal's structure and ground state.", "r²SCAN can choose the wrong magnetic order, or give one to a crystal that really has none."], "caution": "Some of these results are doubtful; see the notes after them.", "structure": {"cell": {"a": 12.449, "b": 5.001, "c": 5.491, "beta": 108.63}, "sites": [["Tc", "8f", 0.1604, 0.2461, 0.3237], ["O", "8f", 0.1984, 0.069, 0.661], ["F", "4e", 0, 0.0983, 0.25], ["F", "8f", 0.104, 0.4287, 0.9763]], "relaxed_in": "r²SCAN", "starting_structure": "a guess, made by putting other elements into another crystal's structure, and relaxing or resizing it with learned potentials"}, "values": {"refractive_index_at_long_wavelengths": 3.06, "electronic_permittivity": 9.36, "refractive_index_at_589_nm": 3.16, "refractive_index_at_589_nm_by_polarisation": {"at 34° from c": 2.76, "along b": 3.48, "at 16° from a": 3.25}, "birefringence_at_long_wavelengths": 0.706, "birefringence_at_589_nm": 0.721, "abbe_number": null, "onset_of_direct_absorption_at_1_per_μm_eV": 1.19, "onset_above_band_gap_eV": 0.0, "onset_of_direct_absorption_at_10_per_μm_eV": 1.21, "direct_absorption_at_589_nm_per_μm": 19, "efficiency_of_an_ideal_solar_cell_0.5_μm_thick_by_direct_absorption_percent": 33.4}, "ground_state": {"method": "r²SCAN", "program": "dft", "energy_above_hull_meV_per_atom": 0, "magnetic_order": "antiferromagnetic"}, "notes_on_the_results": {"notes": ["Every transition is moved up by 0.61 eV, which makes the least direct gap 1.19 eV, as in HSE06. That is also its band gap.", "The transition across r²SCAN's least direct gap is weak: its Kane energy 2|p|²/m is 0.12 eV, as a mean over polarisations. No transition at that point up to 3.0 eV higher has a mean Kane energy of 1 eV. But absorption is strong just above that gap, so the transition across the least direct gap doesn't describe the edge.", "The polarisations' onsets lie close together: their spread, from where one reaches 1 per μm to where all do, is 0.06 eV.", "Up to 8 eV, the mean ε₂, smoothed by 0.1 eV, has 5 peaks, of which the lowest in energy and the most prominent are 11 at 1.3 eV, 5.6 at 2.2 eV, 6.9 at 3.2 eV and 8.9 at 5.0 eV.", "Light of 589 nm lies above the direct gap, so the index there is the real part of a complex one, which we haven't tested and which can change fast with the wavelength. The mean index doesn't rise from 656 nm to 486, where it is 2.70 and 2.60, so it has no Abbe number.", "Sunlight (AM1.5G) offers 40.5 mA/cm² above the band gap of 1.19 eV, of which a film 500 nm thick on a mirror, with no reflection at its front, absorbs 40.5. With only the radiative loss of a perfect absorber with that gap, a film's efficiency would be 33.4%. That is as uncertain as the absorption near the edge.", "The shift exceeds the gap that it corrects, so the strength of the absorption near the edge is uncertain. Where that absorption is strong, the index is uncertain too, even at long wavelengths. In a magnet one shift for all transitions is crude, and those within an ion's own shell, which colour many such crystals, are missing.", "The remaining notes are on the crystal's structure and ground state.", "Without a U, the gap in r²SCAN of a compound with moments on an open d shell can be several times too narrow."]}, "run_times": {"this_property": ["HSE06 single point with band energies (28 atoms, 24 k-points, bands at 7 k-points, spin-polarised): 1.8 min on 16 vCPUs (Intel Xeon).", "r²SCAN single point with independent-particle optics (28 atoms, 120 k-points, 60-point k-mesh for the optics, 241 bands, k·p interpolation between the k-points, spin-polarised): 2.3 min on 16 vCPUs (Intel Xeon).", "r²SCAN single point with independent-particle optics (28 atoms, 120 k-points, 1 k-point for the optics, 75 empty bands, spin-polarised): 1.8 min on 16 vCPUs (Intel Xeon).", "Together these used 95 vCPU-minutes."]}}